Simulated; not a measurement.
{"formula": "In3GaSb4", "space_group": "I-42m", "property": "surface energy and band edges", "of": {"face": "(1 0 1)", "terminations": ["half a plane of Sb, with In at 0.63 Å beneath it as cut", "half a plane of Sb, with In at 0.81 Å beneath it as cut"]}, "method": {"name": "r²SCAN+rVV10 on a slab, with HSE06 for the band edges that are marked so", "program": "dft", "known_error": "In our tests on ten faces, ionisation energies were on average 0.4 eV off in HSE06 and 0.8 in r²SCAN, and up to 1.1 and 1.7 too low (MgO), and seven faces' affinities 0.3 and 0.4 eV off on average, and up to 0.9 and 1.2; the surface energy is untested."}, "notes": ["The cut leaves half of one plane on each side, and a face that ends in a whole plane can have very different values.", "The cut breaks 7.6 In–Sb (2.81 to 2.83 Å) and 1.1 Ga–Sb (2.66 Å) bonds per nm², for the two new faces together.", "The slab's two sides differ, so its energy and stress are their means, and any pair of numbers is in the order of the terminations.", "The slab is bare and stoichiometric. A learned potential (PET-OMat) chose its cut and starting positions, from which r²SCAN+rVV10 relaxed it, with its middle held. A reconstruction may have been missed.", "The remaining notes are on the crystal's structure and ground state.", "With spin–orbit coupling a gap in r²SCAN+rVV10 is usually too narrow, so it needn't be nearer the real one than the gap without."], "caution": "Some of these results are doubtful; see the notes after them.", "values": {"mean_surface_energy_J_per_m2": 0.69, "ionisation_energy_eV": [4.57, 4.51], "electron_affinity_eV": [4.42, 4.35], "ionisation_energy_hse06_eV": [4.68, 4.61], "electron_affinity_hse06_eV": [4.25, 4.18], "mean_tensile_surface_stress_averaged_over_directions_N_per_m": 1.1, "outer_atoms_move_out_from_slab_middle_A": [{"Sb": -0.21}, {"Sb": -0.28}]}, "structure": {"cell": {"a": 6.419, "c": 12.813}, "sites": [["In", "2a", 0, 0, 0], ["In", "4d", 0, 0.5, 0.25], ["Ga", "2b", 0, 0, 0.5], ["Sb", "8i", 0.2384, 0.2384, 0.3794]], "relaxed_in": "r²SCAN+rVV10", "starting_structure": "a calculated one from the Alexandria database", "slab": {"atoms": 64, "thickness_A": 23.0, "surface_cell": {"a": 6.42, "b": 14.33, "gamma": 90.0}}}, "ground_state": {"method": "r²SCAN+rVV10", "program": "dft", "energy_above_hull_meV_per_atom": 5, "magnetic_order": "none"}, "notes_on_the_results": {"notes": ["Relaxing forms new Sb–Sb bonds of 2.93 Å.", "It moves In atoms by up to 1.7 Å, so the values are of a face that has rearranged, and may no longer end as it was cut.", "The values leave out spin–orbit coupling, which takes the crystal's gap from 0.16 to 0.00 eV, and can move both band edges. If it inverts the bands, the real face may have states that cross the gap.", "Another cut of this face gives 0.78 J/m².", "Another cut of this face gives 0.82 J/m², as the mean of its two sides.", "The remaining notes are on the crystal's structure and ground state.", "In r²SCAN+rVV10, a gap as narrow as this crystal's is often half the real one, or less."]}, "run_times": {"this_property": ["The learned potential PET-OMat, first guess at the structure, which DFT may not use (8 atoms): 7 s on 4 vCPUs (AMD EPYC).", "The learned potential PET-OMat, screening and relaxations of candidate slabs, 4 runs (at most 128 atoms): from 51 s (1 face) to 4.2 min (13 faces) on 16 vCPUs, summing to 6.8 min.", "r²SCAN+rVV10 single point, 24 runs: from 17 s (24 atoms, 9 k-points, cell with vacuum) to 6.1 min (64 atoms, 36 k-points, cell with vacuum) on 16 vCPUs, summing to 32 min.", "r²SCAN+rVV10 single point, 6 runs: from 14 s (8 atoms, 128 k-points) to 47 s (16 atoms, 60 k-points) on 4 vCPUs, summing to 2.6 min.", "r²SCAN+rVV10 relaxation in a fixed cell, 11 runs (cell with vacuum): from 20 s (16 atoms, 16 k-points, 4 steps) to 3.2 min (48 atoms, 8 k-points, 11 steps) on 16 vCPUs (AMD EPYC), summing to 18 min.", "r²SCAN+rVV10 single point with band energies, 4 runs (cell with vacuum): from 31 s (24 atoms, 25 k-points, bands at 16 k-points) to 3.5 min (64 atoms, 10 k-points, bands at 17 k-points) on 16 vCPUs (AMD EPYC), summing to 7.9 min.", "r²SCAN+rVV10 single point with band energies (8 atoms, 75 k-points, bands at 1 k-point): 11 s on 4 vCPUs (AMD EPYC).", "HSE06 single point with band energies, 2 runs (8 atoms, 75 k-points): 39 s (bands at 1 k-point) and 44 s (bands at 3 k-points) on 16 vCPUs (AMD EPYC).", "HSE06 single point, 3 runs (cell with vacuum): from 4.2 min (16 atoms, 9 k-points) to 25 min (24 atoms, 12 k-points) on 16 vCPUs (AMD EPYC), summing to 38 min.", "HSE06 single point, 2 runs (48 atoms, 6 k-points, cell with vacuum): 81 min to 3.0 h each on 32 vCPUs (AMD EPYC).", "Together these used 168 vCPU-hours.", "These runs were for 6 cuts of its faces together."]}}